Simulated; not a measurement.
{"formula": "RbTl2CuO2", "space_group": "Pnnm", "property": "band gap", "method": {"name": "HSE06, without phonons or spin–orbit coupling, but for the values that name the coupling", "program": "dft", "known_error": "In our tests on 80 compounds of Cu or Ag, HSE06 missed the measured gap by 0.35 eV on average, and was usually too narrow."}, "notes": ["The change that spin–orbit coupling makes to the gap is from HSE06 made self-consistent with it.", "Coordinates of k are in the reciprocal axes of the conventional cell.", "The remaining notes are on the crystal's structure and ground state.", "r²SCAN binds monovalent Cu in oxides too weakly against divalent Cu and the metal, by about 0.1 eV for each Cu atom in our test against measurement. So it makes Cu₂O unstable against CuO and Cu, though the real one is stable."], "structure": {"cell": {"a": 6.607, "b": 12.049, "c": 3.503}, "sites": [["Rb", "2a", 0, 0, 0], ["Tl", "4g", 0.3732, 0.2173, 0], ["Cu", "2c", 0, 0.5, 0], ["O", "4g", 0.2094, 0.5943, 0]], "relaxed_in": "r²SCAN+rVV10", "starting_structure": "a calculated one from the Alexandria database"}, "values": {"band_gap_eV": 1.15, "gap_type": "indirect", "valence_top_at": "zone-boundary point k = (0.5, 0, 0.5)", "conduction_bottom_at": "Γ", "least_direct_gap_eV": 1.33, "least_direct_gap_at": "Γ", "band_gap_with_spin_orbit_eV": 1.11, "least_direct_gap_with_spin_orbit_eV": 1.3}, "ground_state": {"method": "r²SCAN+rVV10", "program": "dft", "energy_above_hull_meV_per_atom": 40, "band_gap_eV": 0.47, "band_gap_with_spin_orbit_eV": 0.44, "magnetic_order": "none"}, "notes_on_the_results": {"notes": ["The coupling changes the ground state's gap by at most a third, and on average narrows its direct gaps by under a third of the least one, so the bands are taken not to be inverted by it."]}, "run_times": {"this_property": ["HSE06 single point with band energies, 3 runs (12 atoms): from 23 s (42 k-points, bands at 7 k-points) to 25 s (64 k-points, bands at 1 k-point) on 16 vCPUs (Intel Xeon), summing to 72 s.", "HSE06+SOC single point with band energies (12 atoms, 42 k-points, bands at 2 k-points): 1.9 min on 32 vCPUs (Intel Xeon).", "Together these used 79 vCPU-minutes."]}}